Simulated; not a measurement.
{"formula": "Na3Pb2NpS6", "space_group": "C2/m", "property": "effective masses", "method": {"name": "r²SCAN without spin–orbit coupling or phonons, as the bare bands' conductivity masses, averaged over each edge's carriers at 300 K", "program": "The DFT code and BoltzTraP2 26.3.1", "known_error": "We have no test on magnets or on bands as narrow as its electrons', whose masses depend strongly on the functional, and whose real carriers often hop as small polarons."}, "notes": ["A carrier's mass is the harmonic mean over directions.", "The distance to the next band is the least at one k-point, among the states within 0.1 eV of the edge.", "The masses are averaged over magnetic domains.", "The moments are held in their order, which a real crystal may have lost at 300 K. Another order, even of nearly the same energy, can halve or double a heavy mass.", "In reality an actinide's 5f bands are much changed by spin–orbit coupling and by correlation, which are left out, so the figures for any edge that is made of them are only a rough guide.", "The remaining notes are on the crystal's structure and ground state.", "A partly filled 5f shell has several states in r²SCAN, and a calculation can end in one that is up to 0.1 eV per atom above the lowest, with another gap and another ranking of the magnetic orders.", "The ground state's moments on neptunium are the spins alone, without the orbital moments that spin–orbit coupling brings. The real moments on neptunium, and their order, may be quite different, or they may vanish.", "r²SCAN puts the filled 5f levels of neptunium too high and the empty ones too low, so the real gap may be much wider than r²SCAN's.", "With spin–orbit coupling a gap in r²SCAN is usually too narrow, so it needn't be nearer the real one than the gap without.", "r²SCAN can choose the wrong magnetic order, or give one to a crystal that really has none."], "caution": "Some of these results are doubtful; see the notes after them.", "structure": {"cell": {"a": 7.198, "b": 12.407, "c": 6.94, "beta": 110.13}, "sites": [["Na", "2a", 0, 0, 0], ["Na", "4g", 0, 0.3277, 0], ["Pb", "4h", 0, 0.1688, 0.5], ["Np", "2d", 0, 0.5, 0.5], ["S", "4i", 0.2783, 0, 0.7268], ["S", "8j", 0.2322, 0.3486, 0.7376]], "relaxed_in": "r²SCAN", "starting_structure": "a calculated one from the Alexandria database"}, "values": {"electron_mass_mₑ": 5.1, "electron_masses_by_direction_mₑ": {"at 8° from a": 2.3, "at 8° from the normal to the ab plane": 10, "along b": 16}, "electron_density_of_states_mass_mₑ": 5.6, "effective_density_of_conduction_states_at_300_K_per_cm3": 3.3e+20, "distance_to_the_next_conduction_band_of_its_spin_eV": 0.03, "hole_mass_mₑ": 1.7, "hole_masses_by_direction_mₑ": {"along b": 0.99, "at 5° from the normal to the bc plane": 1.6, "at 5° from c": 7.8}, "hole_density_of_states_mass_mₑ": 3.1, "effective_density_of_valence_states_at_300_K_per_cm3": 1.4e+20, "distance_to_the_next_valence_band_of_its_spin_eV": 0.08}, "ground_state": {"method": "r²SCAN", "program": "dft", "energy_above_hull_meV_per_atom": 17, "magnetic_order": "antiferromagnetic"}, "notes_on_the_results": {"notes": ["HSE06 puts a band edge in another valley, so the masses may differ from these.", "The gap of these bands, 0.70 eV, is well under HSE06's, 1.31, so their edges may be other states than the real ones, or have other shapes.", "The magnetic cell is twice as large as the crystal's primitive cell. That folds the bands, so the next band can be the same one, brought from another wavevector."]}, "run_times": {"this_property": ["r²SCAN single point with band energies, 5 runs (24 atoms, 90 k-points, spin-polarised): from 3.9 min (bands at 51 k-points) to 18 min (bands at 320 k-points) on 16 vCPUs (AMD EPYC), summing to 47 min.", "BoltzTraP2, band interpolation and Boltzmann transport (24 atoms, 16 bands, 569 irreducible k-points): 9 s on 4 vCPUs (AMD EPYC).", "Together these used 12 vCPU-hours."]}}